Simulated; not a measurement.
{"formula": "Sc5ZrSn3", "space_group": "P6_3/mcm", "property": "Mössbauer parameters", "of": {"nucleus": "119Sn"}, "method": {"name": "r²SCAN", "program": "dft", "known_error": "In our tests its isomer shifts missed 27 measured ones by 0.12 mm/s on average, and its splittings were typically a quarter off, and too large for tin(II)."}, "notes": ["The parameters are for atoms at rest. Velocities are for the γ ray of 23.87 keV. The splitting has the sign of eQVzz, for the excited level's tabulated quadrupole moment Q of −132 mb (Stone, IAEA, INDC(NDS)-0833, 2021).", "The hyperfine field rests on the calculated magnetic order, leaves out its orbital and dipolar parts, and isn't given as a value. At Sb in Pd₂MnSb it was 15% too large (Phys. Rev. C 13, OSTI 7362589).", "The isomer shift is against CaSnO₃ or SnO₂, from the density at the nucleus by a straight line that is fitted to the measured shifts of 27 sites. How well it ranks similar crystals hasn't been tested.", "Spin–orbit coupling is left out, which can move the gradients at and beside Sn. In our tests it moved some heavy elements' by next to nothing, and Bi's in Bi₂Se₃ by over half.", "The gradients are those of the magnetic state, whose order, uneven filling of the orbitals or slight distortion can give a site a gradient or an asymmetry that the structure's symmetry forbids.", "The remaining notes are on the crystal's structure and ground state.", "r²SCAN can give a metal moments that are too large, or that the real one lacks, and can choose the wrong order."], "structure": {"cell": {"a": 8.721, "c": 6.127}, "sites": [["Sc", "4d", "1/3", "2/3", 0], ["Sc", "6g", 0.3323, 0, 0.25], ["Zr", "2b", 0, 0, 0], ["Sn", "6g", 0.6669, 0, 0.25]], "relaxed_in": "r²SCAN", "starting_structure": "a calculated one from the Alexandria database"}, "values": {"sites": {"Sn": {"isomer_shift_mm_per_s": 1.66, "quadrupole_splitting_mm_per_s": -0.24, "Vzz_1e21_V_per_m2": 2.77, "asymmetry": 0.41, "Vzz_axis": "along c (towards a neighbouring Sc)", "contact_hyperfine_field_T": null}}}, "ground_state": {"method": "r²SCAN", "program": "dft", "energy_above_hull_meV_per_atom": 48, "magnetic_order": "ferromagnetic"}, "notes_on_the_results": {"notes": ["At Sn the calculation gives a contact hyperfine field of −23.3 T, counted as positive along the crystal's net spin moment.", "By Löwdin's projections, Sn's valence shell holds 1.39 s and 3.44 p electrons, of which the p orbital along the axis of Vzz holds 1.12 electrons, and the two across it 1.16 each on average. These counts move charge from anions to cations, so they compare only between sites with like neighbours, and to about 0.03 electron. In our tests an imbalance of under 0.2 electron followed the gradient poorly. In a few test crystals an s electron was worth about +3.6 mm/s of shift, and a p electron −0.4."]}, "run_times": {"this_property": ["r²SCAN single point with electric field gradients, 2 runs (18 atoms, spin-polarised): 1.7 min (288 k-points) and 2.1 min (704 k-points) on 16 vCPUs (Intel Xeon).", "r²SCAN single point (18 atoms, 288 k-points, spin-polarised): 83 s on 16 vCPUs (Intel Xeon).", "Together these used 83 vCPU-minutes."]}}